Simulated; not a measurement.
{"formula": "Rb3Mn2PaO8", "space_group": "C2", "property": "Bader charges", "method": {"name": "r²SCAN+U (U = 1.7 eV on Mn), with Bader's analysis of the density", "program": "our DFT code", "known_error": "In our tests on over 100 crystals, our DFT code's and VASP's mean charges of an element differed by 0.01 e in the median, and by about 0.3 e at most, in perchlorates, where our DFT code's match a calculation with all the electrons."}, "notes": ["Sites are numbered by element in the order of the structure's list, and are given only where an element's atoms differ by 0.05 e or more.", "A Bader charge is not an oxidation state: in a salt it's usually smaller, and in an alloy it also counts how the atoms share the space.", "Our own script averages the atoms' charges, and gives any maximum of the density on a bond between two like atoms of a non-metal or metalloid to those atoms.", "The values leave out spin–orbit coupling.", "The remaining notes are on the crystal's structure and ground state.", "Few compounds of Pa have been made, so a missing competing phase is likelier than usual.", "In our tests on oxides, the gap in r²SCAN with a U missed measured ones by 0.5 eV on average, and was about as often too wide as too narrow.", "r²SCAN+U can choose the wrong magnetic order, or give one to a crystal that really has none.", "With a U, an order of the d orbitals can distort a crystal far more than it really does."], "caution": "The crystal's structure or ground state is in some doubt; see the notes after the results.", "structure": {"cell": {"a": 10.337, "b": 6.048, "c": 7.894, "beta": 91.54}, "sites": [["Rb", "2a", 0, 0, 0], ["Rb", "4c", 0.165, 0.466, 0.292], ["Mn", "4c", 0.1686, 0.4579, 0.746], ["Pa", "2b", 0, 0.9625, 0.5], ["O", "4c", 0.0825, 0.2071, 0.6616], ["O", "4c", 0.0909, 0.7066, 0.6605], ["O", "4c", 0.1606, 0.3949, 0.9493], ["O", "4c", 0.1733, 0.9722, 0.3439]], "relaxed_in": "r²SCAN+U (U = 1.7 eV on Mn)", "starting_structure": "a calculated one from the Alexandria database"}, "values": {"mean_charges_e": {"Rb": 0.87, "Mn": 1.86, "Pa": 2.96, "O": -1.16}, "charges_of_unlike_sites_e": {"O1": -1.21, "O2": -1.22, "O3": -0.99, "O4": -1.21}, "mean_basin_volumes_Å3": {"Rb": 25.5, "Mn": 9.1, "Pa": 15.6, "O": 17.0}}, "ground_state": {"method": "r²SCAN+U", "program": "our DFT code", "energy_above_hull_meV_per_atom": 157, "magnetic_order": "ferromagnetic", "kind_of_order_is_decided_in_this_method": false}, "notes_on_the_results": {"notes": ["The remaining notes are on the crystal's structure and ground state.", "The crystal's relaxation began in space group P-3m1 with 14 atoms in the primitive cell, and didn't keep that symmetry.", "The magnetic order is undecided, since the lowest states are too close to rank with confidence."]}, "run_times": {"this_property": ["Our DFT code, r²SCAN+U single point with Bader charges (14 atoms, 196 k-points, spin-polarised): 33 s on 16 vCPUs (Intel Xeon)."]}}